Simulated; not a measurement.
{"formula": "Y4CuSe3", "space_group": "Cmmm", "property": "relaxed structure and formation energy", "method": {"name": "r²SCAN", "program": "dft", "known_error": "On compounds other than oxides and halides in our tests, it missed measured formation enthalpies by 0.06 eV per atom and volumes by 1.6% on average. Its competing phases and elements may have used any of our builds. Put on one zero, their energies agreed within 0.13 meV per atom in nine of ten, but about one magnetic run in fifty ended in another state."}, "notes": ["A learned potential took the relaxation's first steps, and DFT finished it. No distortion of lower symmetry was looked for, except any that an order of spins or orbitals brings, so the crystal may be unstable against one.", "The hull is built from a list of measured and predicted phases of these elements, in the same method. Most of those were relaxed by a learned potential and then loosely by DFT, which in a few left the potential's cell as it was.", "In our tests the cohesive energies of 22 transition metals missed by 0.4 eV per atom on average, and a compound carries its elements' errors in proportion.", "The states at the Fermi level are averaged over about 0.1 eV.", "A label such as Y1 counts that element's sites, in the structure's order.", "The formation energy is relative to hcp Y (ferromagnetic in r²SCAN, unlike the real metal; the moments lower that metal by about 40 meV per Y atom), fcc Cu and trigonal Se.", "Our list of phases has no other structure of this formula, so none was compared."], "caution": "Some of these results are doubtful; see the notes after them.", "structure": {"cell": {"a": 8.32, "b": 11.569, "c": 3.98}, "sites": [["Y", "4g", 0.2639, 0, 0], ["Y", "4j", 0, 0.2574, 0.5], ["Cu", "2c", 0.5, 0, 0.5], ["Se", "2d", 0, 0, 0.5], ["Se", "4e", 0.25, 0.25, 0]], "relaxed_in": "r²SCAN", "before_relaxation": {"source": "a calculated one from the Alexandria database", "space_group": "Cmmm", "cell": {"a": 8.337, "b": 11.588, "c": 3.994}, "sites": [["Y", "4g", 0.2612, 0, 0], ["Y", "4j", 0, 0.2549, 0.5], ["Cu", "2c", 0.5, 0, 0.5], ["Se", "2d", 0, 0, 0.5], ["Se", "4e", 0.25, 0.25, 0]]}}, "values": {"formation_energy_eV_per_atom": -1.582, "energy_above_hull_meV_per_atom": 30, "cohesive_energy_eV_per_atom": 5.08, "band_gap_eV": 0.0, "states_at_fermi_level_per_eV_per_atom": 0.61, "unenhanced_sommerfeld_coefficient_mJ_per_K2_per_mol_of_atoms": 1.44, "density_g_per_cm3": 5.69, "volume_Å3_per_atom": 23.94, "magnetic_order": "ferromagnetic", "kind_of_order_is_decided_in_this_method": false, "dimensions_of_bonding": 3, "is_polar": false, "nearest_neighbours_Å": {"Y–Cu": 2.8, "Y–Se": 2.88}, "neighbours": {"Y1": "2 Cu at 2.80 Å and 4 Se (2 at 2.89 and 2 at 2.96 Å)", "Y2": "1 Cu at 2.81 Å and 5 Se (4 at 2.88 and 1 at 2.98 Å)", "Cu": "6 Y (4 at 2.80 and 2 at 2.81 Å) [octahedron]", "Se1": "6 Y (4 at 2.96 and 2 at 2.98 Å)", "Se2": "6 Y (4 at 2.88 and 2 at 2.89 Å)"}, "shortest_distances_of_other_pairs_Å": {"Y–Y": 3.93, "Cu–Cu": 3.98}, "lowest_mixture_of_other_formulas": [{"formula": "Y6CuSe5", "space_group": "C2/m", "share_of_atoms": 0.9, "formation_energy_eV_per_atom": -1.765, "structure_is_from": "Alexandria"}, {"formula": "YCu", "space_group": "Pnma", "share_of_atoms": 0.1, "formation_energy_eV_per_atom": -0.242, "structure_is_from": "the Materials Project"}], "energy_above_that_mixture_meV_per_atom": 30}, "notes_on_the_results": {"notes": ["Through its 4 Se, Y1 shares edges with 5 Y, and corners with 10 Y (Y–Se–Y 84 to 180°). Through its 5 Se, Y2 shares edges with 8 Y, and corners with 9 Y (Y–Se–Y 87 to 180°). That count leaves out Cu.", "The relaxed crystal is itself among the listed phases, one from Alexandria.", "The magnetic order is undecided, since no order with opposed spins was tried. DFT often gives a metal weak moments that the real one lacks, so this one's may not be real."]}, "run_times": {"relaxation_and_ground_state": ["The learned potential PET-MAD, first guess at the structure, which DFT may not use (8 atoms): 14 s on 4 vCPUs (AMD EPYC).", "r²SCAN single point, 4 runs (8 atoms): from 9 s (168 k-points, light settings) to 18 s (168 k-points, spin-polarised, light settings) on 4 vCPUs (AMD EPYC), summing to 55 s.", "r²SCAN single point (8 atoms, 432 k-points, spin-polarised): 15 s on 16 vCPUs (AMD EPYC).", "r²SCAN relaxation (8 atoms, 224 k-points, spin-polarised, 5 steps): 21 s on 16 vCPUs (AMD EPYC).", "r²SCAN single point with band energies (8 atoms, 432 k-points, bands at 208 k-points, spin-polarised): 27 s on 16 vCPUs (AMD EPYC).", "Together these used 21 vCPU-minutes."]}}